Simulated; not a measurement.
{"material": "amorphous Ga₅₉Sn₄₁ oxide", "family": "amorphous oxide semiconductors", "design": {"base": "Ga", "second": "Sn", "second_percent": 41, "third": null, "third_percent": 0, "fourth": null, "fourth_percent": 0}, "nominal_atomic_percent": {"Ga": 21.81, "O": 63.03, "Sn": 15.16}, "method": "One cell of this glass, which learned potentials quenched from the melt and DFT then relaxed. One cell's values scatter about the glass's. Springs kept the hot anions from pairing. So fast a quench leaves more disorder than a real glass has, and the composition may really crystallise or unmix. VASP then calculated the cells in r²SCAN+rVV10 at one k-point, without spin. A cell counts as relaxed if no force is over 0.15 eV/Å. A learned potential proposes how the ions follow a strain or a field, and directions in which it slides are pinned. That can leave one cell's modulus a fifth too high. The moduli are Voigt's averages, an upper bound. Neighbours are counted within 1.32 times the cation's usual distance to its three nearest anions, and their means are over the cations. The mean bond length averages each kind of bond's median. The formation energy is from the elements' crystals and molecules, whose runs had their own cutoff and k-meshes, with no correction. The electrons' responses are plain r²SCAN's. ε∞ is from our DFT code, by perturbation theory on a 3×3×3 mesh, with the cells as VASP had relaxed them. The ions' part of κ is VASP's, with Born charges from a finite field at one k-point. The spectrum is VASP's, of independent electrons on a 3×3×3 mesh, with the empty bands raised by HSE06's shift. Tauc's line is fitted where α is 30,000 to 200,000 per cm, and no gap is given where it ends well below the cells' lowest transitions. The index is at 633 nm, from our DFT code's ε∞, with that spectrum's dispersion.", "check_against_measurements": {"summary": "Against measurements on dense films and bulk glasses of oxides and oxynitrides, this method's mean error, and its root-mean-square error in a change, were: density 1% low and 5% (45 cases); Young's modulus 18% low and 21% (29 cases); index 1% high and 3% (34 cases); dielectric constant κ 3% low and 37% (76 cases); Tauc gap 13% low and 23% (31 cases, and 1 with no value). Over amorphous materials of all sorts, they were 1% high and 2% for 50 bond lengths, and 1% high and 13% for 53 coordination numbers. No formation energy or thermal conductivity was compared. Those cases had ε∞ from VASP's finite field at one k-point, so the index and κ with our DFT code's ε∞ haven't been compared with measurements.", "properties": {"density": {"bar": "met", "least_change_taken_as_resolved": "12%"}, "Young's modulus": {"bar": "missed, with an error in a change of 21% (23% among films), against a bar of 11% and 64% for predicting no change", "least_change_taken_as_resolved": "26%"}, "refractive index": {"bar": "missed, with an error in a change of 4.1% among films, against a bar of 3.5% and 19% for predicting no change", "least_change_taken_as_resolved": "7%"}, "dielectric constant κ": {"bar": "missed, with an error in a change of 37% (45% among films), against a bar of 15% and 90% for predicting no change", "least_change_taken_as_resolved": "57%"}, "mean bond length": {"bar": "missed, with an error in a change of 2.7% among films, against a bar of 2% and 22% for predicting no change", "least_change_taken_as_resolved": "4%"}, "mean coordination number": {"bar": "missed, with an error in a change of 13% (15% among films), against a bar of 10% and 69% for predicting no change", "least_change_taken_as_resolved": "17%"}}}, "atoms_in_the_cell": {"Ga": 22, "O": 63, "Sn": 15}, "density_g_per_cm3": 5.953, "youngs_modulus_gpa": 130.276, "mean_coordination": 5.216, "mean_bond_length_angstrom": 1.979, "formation_energy_ev_per_atom": -1.878, "static_dielectric_constant": 13.537, "refractive_index": 2.035, "bulk_modulus_gpa": 120.401, "shear_modulus_gpa": 49.36, "electronic_dielectric_constant": 3.983, "hse06_gap_between_levels_at_gamma_ev": 2.79, "failures": [], "structure_from_the_learned_potential": {"cubic_cell_side_angstrom": 10.666, "positions_angstrom": {"Ga": [[5.272, 0.249, 3.623], [9.323, 7.748, 9.908], [2.496, 5.312, 2.85], [4.097, 10.326, 10.36], [9.413, 2.486, 7.679], [7.201, 9.903, 6.161], [4.476, 4.97, 0.273], [5.564, 2.465, 10.257], [9.964, 9.652, 7.432], [5.361, 3.017, 2.749], [7.827, 0.079, 9.47], [10.1, 2.181, 0.249], [5.123, 7.778, 7.008], [1.155, 5.171, 10.496], [8.118, 8.551, 3.628], [2.528, 7.286, 5.705], [10.472, 2.688, 3.47], [1.423, 0.651, 8.337], [8.23, 6.868, 6.742], [8.026, 1.061, 3.308], [6.088, 3.291, 7.575], [7.622, 6.192, 2.004]], "O": [[9.567, 1.798, 2.072], [1.735, 7.054, 7.375], [3.405, 10.199, 8.583], [2.584, 9.258, 0.158], [3.95, 4.37, 3.792], [9.985, 6.428, 5.858], [6.26, 0.9, 9.637], [6.66, 3.737, 9.286], [9.327, 3.053, 9.462], [6.699, 7.368, 7.814], [4.147, 3.852, 9.529], [5.292, 9.113, 0.337], [7.843, 9.005, 9.943], [1.377, 3.754, 3.351], [8.239, 4.633, 1.247], [0.856, 9.548, 8.564], [7.356, 5.531, 5.63], [5.415, 9.6, 6.643], [9.521, 7.868, 8.012], [2.033, 6.824, 10.383], [8.638, 5.379, 7.962], [0.999, 0.967, 0.723], [10.219, 5.926, 9.841], [2.858, 4.558, 1.062], [8.163, 10.372, 7.605], [6.425, 3.528, 4.239], [4.308, 7.656, 8.656], [1.502, 4.673, 8.615], [7.083, 8.125, 2.117], [0.829, 6.162, 2.102], [1.152, 1.34, 4.015], [2.05, 0.714, 6.537], [1.763, 6.176, 4.51], [3.572, 2.154, 2.577], [4.076, 1.396, 0.204], [10.322, 0.941, 7.822], [4.204, 1.151, 4.9], [7.652, 2.622, 6.874], [9.506, 4.335, 3.768], [6.916, 0.011, 4.546], [2.73, 9.093, 5.504], [5.554, 3.658, 1.062], [0.703, 3.514, 0.572], [9.024, 1.978, 4.57], [0.977, 9.373, 2.826], [4.393, 6.91, 5.594], [10.263, 9.539, 5.625], [9.266, 0.513, 10.548], [4.63, 2.023, 7.633], [7.794, 6.678, 10.46], [9.005, 6.999, 3.129], [4.438, 9.461, 3.074], [10.454, 8.528, 0.564], [10.079, 3.771, 6.537], [8.888, 10.088, 2.913], [5.277, 6.551, 0.447], [2.096, 2.12, 9.166], [2.317, 3.52, 6.106], [7.72, 8.272, 5.437], [6.325, 1.377, 2.525], [5.952, 6.134, 3.102], [3.249, 7.071, 2.369], [4.959, 4.488, 6.783]], "Sn": [[0.016, 5.602, 7.596], [6.213, 7.798, 9.775], [1.231, 10.205, 4.832], [2.443, 2.413, 0.769], [10.293, 10.334, 1.494], [10.511, 6.024, 3.938], [5.089, 7.863, 2.138], [1.648, 7.947, 1.435], [5.45, 5.241, 4.912], [8.298, 3.755, 5.285], [3.051, 3.474, 7.906], [8.326, 4.781, 9.909], [3.985, 0.308, 6.758], [2.368, 8.254, 8.961], [2.743, 2.634, 4.404]]}}, "structure_relaxed_by_dft": {"cubic_cell_side_angstrom": 10.644, "positions_angstrom": {"Ga": [[5.241, 0.259, 3.593], [9.307, 7.723, 9.89], [2.509, 5.315, 2.836], [4.129, 10.323, 10.322], [9.394, 2.468, 7.648], [7.183, 9.901, 6.139], [4.455, 4.968, 0.269], [5.559, 2.461, 10.256], [9.942, 9.631, 7.417], [5.325, 3.022, 2.751], [7.792, 0.074, 9.448], [10.059, 2.174, 0.251], [5.129, 7.759, 6.98], [1.138, 5.168, 10.535], [8.125, 8.523, 3.629], [2.532, 7.287, 5.697], [10.432, 2.686, 3.46], [1.433, 0.634, 8.346], [8.229, 6.848, 6.724], [7.999, 1.066, 3.286], [6.062, 3.283, 7.564], [7.629, 6.153, 2.008]], "O": [[9.518, 1.794, 2.069], [1.739, 7.035, 7.365], [3.386, 10.191, 8.556], [2.601, 9.25, 0.17], [3.948, 4.359, 3.78], [9.99, 6.398, 5.832], [6.194, 0.861, 9.614], [6.676, 3.698, 9.276], [9.337, 3.056, 9.428], [6.69, 7.324, 7.803], [4.171, 3.856, 9.486], [5.303, 9.096, 0.345], [7.827, 8.972, 9.916], [1.333, 3.809, 3.41], [8.251, 4.589, 1.242], [0.845, 9.504, 8.574], [7.353, 5.523, 5.599], [5.407, 9.589, 6.641], [9.501, 7.84, 7.983], [2.044, 6.811, 10.37], [8.631, 5.343, 7.935], [0.987, 0.948, 0.712], [10.197, 5.921, 9.829], [2.843, 4.53, 1.058], [8.141, 10.361, 7.592], [6.401, 3.494, 4.255], [4.304, 7.649, 8.632], [1.502, 4.66, 8.625], [7.083, 8.103, 2.117], [0.831, 6.135, 2.052], [1.145, 1.352, 3.989], [2.025, 0.747, 6.518], [1.769, 6.226, 4.46], [3.515, 2.157, 2.573], [4.066, 1.408, 0.222], [10.31, 0.926, 7.814], [4.178, 1.162, 4.877], [7.629, 2.601, 6.864], [9.429, 4.321, 3.727], [6.886, 0.025, 4.52], [2.739, 9.11, 5.518], [5.549, 3.677, 1.071], [0.677, 3.503, 0.625], [9.004, 1.955, 4.577], [0.994, 9.365, 2.828], [4.394, 6.906, 5.552], [10.24, 9.514, 5.598], [9.222, 0.503, 10.532], [4.597, 2.022, 7.587], [7.767, 6.643, 10.451], [9.02, 6.977, 3.117], [4.417, 9.423, 3.082], [10.436, 8.502, 0.573], [10.073, 3.751, 6.497], [8.876, 10.064, 2.905], [5.251, 6.551, 0.438], [2.088, 2.127, 9.172], [2.318, 3.57, 6.094], [7.7, 8.255, 5.433], [6.293, 1.384, 2.484], [5.949, 6.1, 3.087], [3.262, 7.053, 2.349], [4.955, 4.512, 6.772]], "Sn": [[0.031, 5.578, 7.578], [6.201, 7.774, 9.752], [1.227, 10.196, 4.815], [2.418, 2.394, 0.764], [10.267, 10.307, 1.487], [10.506, 5.958, 3.911], [5.095, 7.848, 2.133], [1.66, 7.943, 1.44], [5.449, 5.23, 4.901], [8.274, 3.736, 5.277], [3.034, 3.469, 7.899], [8.321, 4.763, 9.889], [3.959, 0.301, 6.722], [2.371, 8.232, 8.959], [2.718, 2.648, 4.408]]}}, "run_times": ["r²SCAN response to a field in our DFT code, 4 runs (100 to 103 atoms): 27 to 28 s each on one H100."]}